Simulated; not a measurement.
{"formula": "LaCu3Se3", "space_group": "P-31m", "property": "orbital make-up of the electronic states", "method": {"name": "r²SCAN, with Löwdin's projections of the states", "program": "our DFT code", "known_error": "In our tests on 61 crystals, our DFT code and VASP agreed within 0.05 eV on a centre and 1 point on a share nine times in ten, but another choice of orbitals often changes a share by 10 to 60% of itself, and typically moves a centre by 0.1 eV, or by 0.3 for an early metal's d and 0.7 for a metal's p."}, "notes": ["Our DFT code projects the states on free atoms' orbitals, made orthogonal by Löwdin's method, and our own script averages over energy, so counts and shares are approximate.", "A shell's centre is the mean energy of the middle 80% of its filled states, over all its element's atoms, and its marks are the means around their 10% and 90% points. Its count includes its share of the bonds, so a formally empty shell has one too.", "Energies are from the valence-band top, and states are counted down to −12 eV, or −17 for La 5d and Se 4p. A shell may have gaps between its marks, so its centre is a mean and needn't be a level. Weight in a distant band can pull a mark far out, and the centre too.", "The shares of the highest filled and the lowest empty state are means over any states that are degenerate with them. Those within 0.3 eV can differ, since a flatter band nearby can outweigh that state.", "The rest of the states lies in shells that aren't named, such as most elements' outer s, or in no orbital, as between the atoms. Most metals' empty p shells aren't projected on, so their neighbours' counts and shares take in part of that weight.", "The d shell of La is wide enough to take in part of the neighbours' states, so its weight in the filled states can be too high.", "The f shell of La is empty in the free atom, so its count is mixed in from other states, and its weight in the filled states depends much on the projection.", "r²SCAN puts the empty f levels of La too low, so their share of the lowest empty states can be too high.", "These states are calculated without spin–orbit coupling, which would split Se 4p.", "The remaining notes are on the crystal's structure and ground state.", "r²SCAN puts Cu's and Ag's filled d levels too high, so such a compound's gap is typically 0.6 to 1.1 eV too narrow, and can close."], "values": {"filled_shells": {"La 5d": {"electrons_per_atom": 2.0, "centre_eV": null, "lower_mark_eV": null, "upper_mark_eV": -0.8}, "La 4f": {"electrons_per_atom": 0.2, "centre_eV": -1.74, "lower_mark_eV": -4.4, "upper_mark_eV": -0.4}, "Cu 3d": {"electrons_per_atom": 9.8, "centre_eV": -2.18, "lower_mark_eV": -3.8, "upper_mark_eV": -1.0}, "Se 4p": {"electrons_per_atom": 4.7, "centre_eV": -3.7, "lower_mark_eV": -5.5, "upper_mark_eV": -0.8}}, "shares_within_0.3_eV_of_the_valence_band_top_percent": {"Se 4p": 46, "Cu 3d": 42, "La 4f": 5, "La 5d": 3, "the rest": 3}, "shares_within_0.3_eV_of_the_conduction_band_bottom_percent": {"La 5d": 61, "Se 4p": 11, "Cu 3d": 8, "La 4f": 8, "the rest": 11}, "shares_of_the_highest_filled_state_percent": {"Se 4p": 51, "Cu 3d": 40, "La 4f": 8, "the rest": 2}, "shares_of_the_lowest_empty_state_percent": {"La 5d": 71, "Se 4p": 9, "Cu 3d": 8, "La 4f": 3, "the rest": 8}}, "structure": {"cell": {"a": 7.06, "c": 6.869}, "sites": [["La", "2c", "1/3", "2/3", 0], ["Cu", "6k", 0.3523, 0, 0.3738], ["Se", "6k", 0.321, 0, 0.7369]], "relaxed_in": "r²SCAN", "starting_structure": "a calculated one, made by putting other elements into a structure from the Materials Project or the Crystallography Open Database and relaxing it with the learned potential PET-OMat"}, "ground_state": {"method": "r²SCAN", "program": "our DFT code", "energy_above_hull_meV_per_atom": 36, "magnetic_order": "none"}, "notes_on_the_results": {"notes": ["Part of La 5d lies far down, among the s bands, which pull its lower mark down to −10.8 eV, and can pull its centre too, which comes out at −3.57 eV, so neither is given as a value."]}, "run_times": {"this_property": ["Our DFT code, r²SCAN single point with density of states (14 atoms, 4×4×4 k-mesh, 648-point k-mesh for the density of states): 52 s on 16 vCPUs (AMD EPYC)."]}}